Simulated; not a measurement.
{"formula": "Ni2Au2Zn3", "space_group": "C2/m", "property": "optical response and colour of a metal", "method": {"name": "r²SCAN", "program": "dft", "known_error": "In our tests on 21 metals, its reflectance near 633 nm missed the measured one by 4 percentage points in the median, but by 19 to 28 in copper, TiN and AuAl₂, and in an earlier test by 38 in VN."}, "notes": ["The spectrum is that of independent particles, without local fields or spin–orbit coupling. The free electrons' damping isn't calculated, but taken as 0.1 eV. The transitions between bands are smeared by 0.1 eV, and their lifetimes, which would smooth peaks and dips, are left out.", "A reflectance is a flat surface's at normal incidence, and the colour is that of its mirror reflection in daylight. They and ε are means over polarisations. The film is free-standing and has that mean ε, and the sunlight is AM1.5G. The sphere is far smaller than the wavelength, and a value for a range is a mean over photon energy.", "r²SCAN puts the filled d bands of Au too high, so any transitions from them begin too low, in a true metal by some tenths of an eV.", "The lowest plasmon is taken as the first energy at which ε₁ rises through zero with an ε₂ under 2, or under 5 if that zero is sharp."], "values": {"unscreened_plasma_energy_of_free_electrons_eV": 6.04, "least_unscreened_plasma_energy_over_polarisations_eV": 5.88, "polarisation_of_plasmon_and_onset": "none, as they are those of the mean ε", "lowest_plasmon_eV": null, "interband_onset_eV": null, "reflectance_percent": {"450 nm": 53, "550 nm": 54, "633 nm": 57, "650 nm": 58}, "permittivity_at_633_nm": {"ε1": -4.5, "ε2": 16}, "interband_ε2": {"0.5 eV": 62, "0.75 eV": 34, "1 eV": 32, "1.25 eV": 21, "1.5 eV": 18, "2 eV": 15, "3 eV": 13, "5 eV": 6.9}, "plasmonic_quality_−ε1/ε2_at_633_nm": 0.28, "colour_CIELAB": {"L*": 79, "a*": 0, "b*": 2, "C*": 2}, "sunlight_absorbed_by_an_opaque_piece_percent": 34, "daylight_through_a_10_nm_film_percent": 27, "width_of_hyperbolic_range_eV": 0.0, "absorption_of_a_small_sphere_in_water_um2_per_um3": {"400 to 700 nm": 18, "700 to 1350 nm": 5.2}, "mean_interband_ε2_from_800_to_2500_nm": 31}, "structure": {"cell": {"a": 8.222, "b": 3.832, "c": 6.195, "beta": 99.85}, "sites": [["Ni", "4i", 0.1303, 0, 0.4177], ["Au", "4i", 0.2872, 0, 0.8374], ["Zn", "2a", 0, 0, 0], ["Zn", "4i", 0.421, 0, 0.3138]], "relaxed_in": "r²SCAN", "starting_structure": "a calculated one from the Alexandria database"}, "ground_state": {"method": "r²SCAN", "program": "dft", "energy_above_hull_meV_per_atom": 68, "magnetic_order": "none"}, "notes_on_the_results": {"notes": ["The free electrons' plasma energy is 6.04 eV (6.2 nearly perpendicular to the bc plane, 6.0 along b and 5.9 at 9° from c). The mean ε₁ first rises through zero at 10.20 eV, but with an ε₂ of 2.4 that is too damped to count as a plasmon. With such a loss a zero counts only if its width is under a fifth of its energy, and this one's width is more than that energy. The mean ε has no plasmon up to 24 eV.", "The mean ε₂ of the transitions between bands is already over 1 at 0.3 eV, the lowest energy that is looked at, so no onset is given.", "At 633 nm, depending on the polarisation, the reflectance runs from 55 to 59%, a contrast of 4 points.", "The absorption of a small sphere of it in water has no strong, clear peak between 0.5 and 5 eV, but rises to 75 μm² per μm³ by 5 eV. The sphere's plasmon needs ε₁ near −3.5 and a small ε₂."]}, "run_times": {"this_property": ["r²SCAN single point with independent-particle optics (7 atoms, 756 k-points, 98 bands, k·p interpolation between the k-points): 96 s on 4 vCPUs (AMD EPYC)."]}}